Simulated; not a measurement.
{"formula": "Ag2GaAlO4", "space_group": "P-3m1", "property": "point defect", "of": {"defect": "F on O's site", "site": ["O", "2d", "1/3", "2/3", 0.0827]}, "method": {"name": "r²SCAN supercell at one k-point, searched from several starting structures in PBEsol, corrected for its size, and set against HSE06's band edges", "program": "VASP 6.6.1, with our DFT code for the band edges and the permittivity, and pydefect 0.10.1 for the correction", "known_error": "Twenty donors' levels were 0.15 eV from measured ones on average, but the seven deeper than 0.1 eV were 0.4 off and the worst 1.4; formation energies were 0.5 eV off for Schottky and Frenkel pairs, nearly all in halides, and a like calculation of neutral oxygen vacancies was 0.8 eV off."}, "notes": ["Charges from +1 to −1 were calculated, in a supercell of 96 atoms whose images lie 10.2 Å apart. There, at one mean-value k-point, away from Γ, VASP relaxed eleven defect structures with PBEsol, and then, with r²SCAN, the best at each charge that the defect held. A relaxation stops, often at its first step in the second functional, once it is predicted to gain under 4 meV more in the first or 8 meV in the second, and that gain is counted. One that runs out of steps may have up to 50 meV left. The size correction (after Kumagai and Oba) uses a static permittivity of 8.2 to 11.4 by axis. Of two sites it is on the one that is lowest at a charge of +1, by 0.12 eV in PBEsol. Its other charges were started only there, and on another site its levels may differ.", "The remaining notes are on the crystal's structure and ground state.", "r²SCAN puts Cu's and Ag's filled d levels too high, so such a compound's gap is typically 0.8 to 1.5 eV too narrow, and can close."], "caution": "Some of these results are doubtful; see the notes after them.", "values": {"host_band_gap_eV": 2.42, "stable_charges": [1, 0], "transition_levels": [{"charges": "+1/0", "above_valence_band_eV": 2.37, "below_conduction_band_eV": 0.06, "kind": "shallow donor"}], "formation_energy_with_fermi_level_at_valence_band_top_eV": {"+1": -0.15, "0": 2.21}, "formation_energy_with_fermi_level_in_mid_gap_eV": 1.06, "growth_for_these_energies": {"chemical_potentials_from_elements_at_0_K_eV": {"F": -2.86, "O": -0.92}, "in_equilibrium_with": ["the phases into which the crystal would decompose, in its place", "elemental Ag", "solid AgAlO₂ from the Materials Project", "solid AlF₃ from the Materials Project", "solid Al₂O₃ from the Materials Project"]}}, "structure": {"cell": {"a": 2.931, "c": 12.349}, "sites": [["Ag", "2d", "1/3", "2/3", 0.253], ["Ga", "1a", 0, 0, 0], ["Al", "1b", 0, 0, 0.5], ["O", "2d", "1/3", "2/3", 0.0827], ["O", "2d", "1/3", "2/3", 0.4238]], "relaxed_in": "r²SCAN", "starting_structure": "a calculated one from the Open Quantum Materials Database"}, "ground_state": {"method": "r²SCAN", "program": "our DFT code", "energy_above_hull_meV_per_atom": 8, "magnetic_order": "none"}, "notes_on_the_results": {"notes": ["Aligned by the mean electrostatic potential, HSE06's valence-band top lies 0.69 eV below r²SCAN's, and its conduction-band bottom 0.24 eV above r²SCAN's, whose gap is 1.49 eV with the supercell's settings. Unless it is said below, a deep level stays put while those edges move, so its depth changes by that edge's shift.", "The level (+1/0) is shallow: no deeper state of its electron was found by a search that began in PBEsol, and a hydrogen-like model with a calculated band mass of 0.42 free-electron masses binds it by roughly 0.055 eV.", "At a charge of +1, it has 3 Ga at 2.12 Å and 1 Ag at 2.17 Å, where O had 3 Ga at 1.98 Å and 1 Ag at 2.10 Å.", "By these energies the crystal can't form from O₂ at 1000 K and 1 bar (−1.10 eV for O), so, of the growths that its competing phases allow, the one that needs the least of that gas is taken, whether or not it is the best. These energies put the crystal 8 meV per atom above its competing phases of other formulas, which is within the functional's error, so it is taken as level with them, which narrows the chemical potentials' range or fixes them.", "At a charge of −1 the extra electrons spread widely from each of the search's usual starting structures that settled in PBEsol, whose conduction band lies too low. So four distorted starting structures were relaxed again at a k-point where that band lies 0.68 eV higher. None gave a settled structure with those electrons localised in the gap. A DX centre isn't ruled out.", "With the Fermi level less than 0.15 eV above the valence-band top its energy is below zero, so it would form until it had pushed the Fermi level back.", "Only the nearest neighbours are listed, so longer bonds may be left out. HSE06 often makes so wide a gap too narrow, by a few tenths of an eV or, in the widest, by over 2 eV, so levels may lie further from one edge or both than is given, and one just inside the true gap may be missed. The edges' error also passes into the formation energies of charged states, and of those with a shallow or localised carrier."]}, "run_times": {"this_property": ["Our DFT code, r²SCAN single point (8 atoms, 128 k-points): 5 s on 4 vCPUs (AMD EPYC).", "Our DFT code, HSE06 single point with band energies (8 atoms, 225 k-points, bands at 3 k-points): 62 s on 16 vCPUs (AMD EPYC).", "Our DFT code, r²SCAN single point with band energies (8 atoms, 225 k-points, bands at 4 k-points): 7 s on 4 vCPUs (AMD EPYC).", "Our DFT code, r²SCAN DFPT Γ-point phonons, permittivity and Born charges with their ground state (8 atoms, 225 k-points, further k-points of its own for the field's response): 18 s on 16 vCPUs (AMD EPYC).", "pydefect, finite-size charge corrections, 10 runs: 2 to 3 s each on 4 vCPUs, summing to 27 s.", "Its runs, timed or not, include those on the perfect crystal, and any on an element, but not those behind its hull of competing phases."]}}